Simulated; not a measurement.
{"formula": "NiZnGe", "space_group": "I4/mmm", "property": "optical response and colour of a metal", "method": {"name": "r²SCAN", "program": "dft", "known_error": "In our tests on 21 metals, its reflectance near 633 nm missed the measured one by 4 percentage points in the median, but by 19 to 28 in copper, TiN and AuAl₂, and in an earlier test by 38 in VN."}, "notes": ["The spectrum is that of independent particles, without local fields or spin–orbit coupling. The free electrons' damping isn't calculated, but taken as 0.1 eV. The transitions between bands are smeared by 0.1 eV, and their lifetimes, which would smooth peaks and dips, are left out.", "A reflectance is a flat surface's at normal incidence, and the colour is that of its mirror reflection in daylight. They and ε are means over polarisations. The film is free-standing and has that mean ε, and the sunlight is AM1.5G. The sphere is far smaller than the wavelength, and a value for a range is a mean over photon energy. The dip is the lowest clear local minimum from 390 to 750 nm, and its place is only rough.", "The lowest plasmon is taken as the first energy at which ε₁ rises through zero with an ε₂ under 2, or under 5 if that zero is sharp. The strongest peak of energy loss can lie far higher. Over 8 eV ε₁ often grazes zero, so the plasmon can be many eV wide, and another zero could have counted. Its energy hasn't been tested against measurement."], "caution": "The crystal's structure or ground state is in some doubt; see the notes after the results.", "values": {"unscreened_plasma_energy_of_free_electrons_eV": 6.08, "least_unscreened_plasma_energy_over_polarisations_eV": 5.56, "polarisation_of_plasmon_and_onset": "across c", "lowest_plasmon_eV": 15.84, "interband_onset_eV": null, "reflectance_percent": {"450 nm": 46, "550 nm": 54, "633 nm": 66, "650 nm": 64}, "permittivity_at_633_nm": {"ε1": -11, "ε2": 21}, "dip_in_reflectance": {"wavelength_nm": 720, "reflectance_percent": 57}, "interband_ε2": {"0.5 eV": 47, "0.75 eV": 25, "1 eV": 18, "1.25 eV": 16, "1.5 eV": 23, "2 eV": 18, "3 eV": 10, "5 eV": 9.7}, "plasmonic_quality_−ε1/ε2_at_633_nm": 0.51, "colour_CIELAB": {"L*": 80, "a*": 6, "b*": 10, "C*": 12}, "sunlight_absorbed_by_an_opaque_piece_percent": 38, "daylight_through_a_10_nm_film_percent": 31, "width_of_hyperbolic_range_eV": 0.0, "absorption_of_a_small_sphere_in_water_um2_per_um3": {"400 to 700 nm": 20, "700 to 1350 nm": 5.9}, "mean_interband_ε2_from_800_to_2500_nm": 23}, "structure": {"cell": {"a": 3.992, "c": 11.037}, "sites": [["Ni", "4e", 0, 0, 0.1258], ["Zn", "4c", 0, 0.5, 0], ["Ge", "4d", 0, 0.5, 0.25]], "relaxed_in": "r²SCAN", "starting_structure": "a calculated one, made by putting other elements into a structure from the Materials Project or the Crystallography Open Database and relaxing it with the learned potential PET-OMat"}, "ground_state": {"method": "r²SCAN", "program": "dft", "energy_above_hull_meV_per_atom": 32, "magnetic_order": "none"}, "notes_on_the_results": {"notes": ["The free electrons' plasma energy is 6.08 eV (6.3 across c and 5.6 along c). The plasmon is given for light polarised across c, where the crystal conducts best. That polarisation's ε₁ first rises through zero at 2.81 eV, but with an ε₂ of 9.0 that is too damped to count as a plasmon. The lowest zero that is sharp, or has little loss, is the plasmon at 15.84 eV.", "Up to 8 eV, the mean ε₂ of the transitions between bands has local peaks of 26 at 1.8 eV and 16 at 3.8 eV. For light polarised across c, the ε₂ of the transitions between bands is already over 1 at 0.3 eV, the lowest energy that is looked at, so no onset is given. A clear window, in which it stays under 1 just above the plasmon, is looked for only where the plasmon lies under 5 eV.", "At 633 nm, depending on the polarisation, it reflects 65% across c and 67% along c, a contrast of 2 points.", "Between 0.5 and 5 eV, a small sphere of it in water absorbs with its most prominent peak at 3.12 eV, where its cross-section for each volume is 27 μm² per μm³ and ε is −2.3 + 11i for the polarisation that absorbs most. By 5 eV that cross-section has risen further, to 55. The sphere's plasmon needs ε₁ near −3.5 and a small ε₂.", "From 2.82 eV to 3.27 eV, ε₁ is negative for one polarisation and positive for another, and that is the widest of several such stretches. But to count as hyperbolic it has to be larger in size than ε₂ in both, and no such range is 0.05 eV wide. Within that stretch it comes nearest at 3.08 eV, where ε is 2.2 + 9.0i across c and −2.9 + 11i along c.", "The remaining notes are on the crystal's structure and ground state.", "Another structure of this formula, one built by analogy with a form of MgNiGe, in space group Pnma, lies 12 meV per atom below the crystal."]}, "run_times": {"this_property": ["r²SCAN single point with independent-particle optics (6 atoms, 800 k-points, 400-point k-mesh for the optics, 83 bands, k·p interpolation between the k-points): 50 s on 4 vCPUs (AMD EPYC)."]}}